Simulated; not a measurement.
{"formula": "C4H14Br2N2NiO6", "space_group": "P2_1/c", "property": "Bader charges", "method": {"name": "r²SCAN+U+rVV10 (U = 2.4 eV on Ni), with Bader's analysis of the density", "program": "our DFT code", "known_error": "In our tests on over 100 crystals, our DFT code's and VASP's mean charges of an element differed by 0.01 e in the median, and by about 0.3 e at most, in perchlorates, where our DFT code's match a calculation with all the electrons."}, "notes": ["Sites are numbered by element in the order of the structure's list, and are given only where an element's atoms differ by 0.05 e or more.", "A Bader charge is not an oxidation state: in a salt it's usually smaller, and in an alloy it also counts how the atoms share the space.", "Our own script averages the atoms' charges, and gives any maximum of the density on a bond between two like atoms of a non-metal or metalloid to those atoms.", "The remaining notes are on the crystal's structure and ground state.", "In our tests on oxides of divalent Mn or Ni, the gap in r²SCAN with a U was mostly too narrow, by up to 1.8 eV.", "r²SCAN+U+rVV10 can choose the wrong magnetic order, or give one to a crystal that really has none."], "caution": "The crystal's structure or ground state is in some doubt; see the notes after the results.", "values": {"mean_charges_e": {"N": -1.14, "H": 0.41, "Ni": 1.43, "C": 1.01, "O": -1.25, "Br": -0.73}, "charges_of_unlike_sites_e": {"H1": 0.64, "H2": 0.6, "H3": 0.1, "H4": 0.11, "H5": 0.48, "H6": 0.47, "H7": 0.47, "C1": 1.77, "C2": 0.26}, "mean_basin_volumes_Å3": {"N": 12.6, "H": 3.3, "Ni": 8.9, "C": 6.5, "O": 15.6, "Br": 38.9}}, "structure": {"cell": {"a": 11.769, "b": 5.859, "c": 8.673, "beta": 111.3}, "sites": [["N", "4e", 0.3674, 0.2148, 0.9547], ["H", "4e", 0.0701, 0.6691, 0.1866], ["H", "4e", 0.1854, 0.7175, 0.1335], ["H", "4e", 0.2597, 0.1823, 0.7033], ["H", "4e", 0.2758, 0.0359, 0.2805], ["H", "4e", 0.3523, 0.0595, 1.0005], ["H", "4e", 0.3854, 0.1634, 0.5471], ["H", "4e", 0.4446, 0.205, 0.9247], ["Ni", "2a", 0, 0, 0], ["C", "4e", 0.1421, 0.2545, 0.8328], ["C", "4e", 0.262, 0.2127, 0.308], ["O", "4e", 0.0485, 0.1534, 0.2312], ["O", "4e", 0.0969, 0.7091, 0.0952], ["O", "4e", 0.1453, 0.1296, 0.9523], ["Br", "4e", 0.389, 0.7006, 0.158]], "relaxed_in": "r²SCAN+U+rVV10 (U = 2.4 eV on Ni)", "starting_structure": "a measured one from the Crystallography Open Database"}, "ground_state": {"method": "r²SCAN+U+rVV10", "program": "our DFT code", "energy_above_hull_meV_per_atom": 84, "magnetic_order": "ferromagnetic", "kind_of_order_is_decided_in_this_method": false}, "notes_on_the_results": {"notes": ["The remaining notes are on the crystal's structure and ground state.", "The magnetic order is undecided, since the lowest states are too close to rank with confidence."]}, "run_times": {"this_property": ["Our DFT code, r²SCAN+U+rVV10 single point with Bader charges (58 atoms, 80 k-points, spin-polarised): 75 s on 16 vCPUs (AMD EPYC)."]}}